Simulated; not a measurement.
{"subject": "A step of wet etching: the Si–C bond of SiF₃–CH₂NH₂, attacked in water by F⁻, with 3 further water molecules", "context": "The cluster is a free molecule that stands for one site of a low-k film, as made or after a plasma, with no lattice to hold it. The etchant is met in ammonium fluoride and buffered HF. Clusters and etchants are crossed systematically, so this needn't be a workable etch, and one step's rate isn't a film's etch rate.", "cluster_smiles": "N[CH2:2][Si:1](F)(F)F", "etchant_smiles": "[F-:3]", "numbered_atoms": "1 is the centre, 2 leaves it, and 3 or an atom like it attacks. Protons on N, O, S and halogens are free to move, so the names are of the starting forms.", "total_charge": -1, "method": {"search": "A learned potential (OrbMol-v2), with a correction for the solvent that we fitted to DFT, searched at random for the complexes, intermediates and saddles, with protons passing directly or by way of the other molecules. It kept only paths on which the named etchant breaks the named bond, though a water may bind the centre too, and which leave the cluster's other bonds whole. So an attack by another of the molecules, on another bond or on a capping group may be faster. Most of that search ran on a quicker network that we taught to copy the potential, which then refined the lowest. All structures are closed shells, so no path by way of radicals, or of the solid's own electrons and holes, was searched.", "structures_and_vibrations": "B3LYP-D4 in PySCF, in a C-PCM continuum of water with SMD's radii (but at least 2 Å for metals), then converged the lowest candidates, followed each saddle downhill to both its ends by relaxations in short steps, and gave the vibrations, by differences of its forces. Its basis is def2-SVP on H to F, and def2-TZVP on heavier atoms without the main groups' f functions, with diffuse functions on N, chalcogens and halogens. Every structure, vibration and energy here is from DFT or beyond. ", "energies": "Final energies are single points by PySCF, in the def2-TZVPD basis with density fitting, in SMD's continuum of water at 25 °C, with SMD18's radii for Br and I and at least 2 Å for each metal. Elements past Kr have def2's scalar-relativistic core potentials, and there is no other relativity, no spin–orbit coupling and no counterpoise correction. The second continuum is C-PCM, with 1.2 times the van der Waals radii (1.32 Å for H, and at least 2.4 Å for metals) and no surface tensions. The values in a vacuum are on the same structures. There most ions with two or more negative charges don't bind their last electrons, which only the basis holds in. CCSD(T) is a composite estimate of its basis limit in a vacuum, with ωB97M-V's solvation energy added: Hartree–Fock in quadruple zeta, MP2's correlation extrapolated from triple and quadruple zeta (both by PySCF), and Psi4's DLPNO-CCSD(T) less its local MP2 in triple zeta, with its normal cut-offs, but for a tight one on pairs and looser ones on triples. The bases are jun-cc-pV(n+d)Z for H, B to F and Al to Cl, cc-pwCVnZ for the d block, and aug-cc-pwCVnZ less its highest diffuse shell for the heavier p block, with core potentials from Cu on. The d block's outer cores and the heavier p block's d shells are correlated, and other cores are frozen. On 14 small reactions of ours, the local approximation was 0.014 eV (0.6% of their mean size) from canonical CCSD(T) on average, and at most 0.04 eV (3%), and bound every complex a little too weakly.", "charges_and_bond_orders": "Charges, Wiberg's bond orders (both in intrinsic atomic orbitals) and frontier levels are ωB97M-V's in SMD. Atoms are numbered by their lines in that point's own structure, and angles are in degrees.", "free_energies": "A free energy adds to each method's energy the zero-point and thermal terms of a rigid rotor and harmonic oscillator, with Grimme's free-rotor entropy for soft modes, at 1 mol/L. Each state is the lowest arrangement that was found for it, with no symmetry number or entropy of conformers, so values are for one bond. Changes of conformer and of hydrogen bonds, the moves of protons away from an intermediate's centre or within the reactants' and products' complexes, and a metal's uptake of water are all taken to be fast.", "barriers_and_rates": "The barrier is the largest rise in free energy along the path, from the separate reactants, their complex, or any intermediate that is reached before that rise's top. B3LYP-D4, with estimated thermal terms, judges which minima off the path are so reached. But where such a minimum seemed deep enough to raise the barrier, and its way in lay within about 30 kJ/mol of that top, ωB97M-V at 25 °C settles it for all methods. Every method's barrier is along the path that is lowest by ωB97M-V, which needn't be its own lowest. Rates are Eyring's, with no tunnelling or recrossing. The continuum is that of pure water at 25 °C at every temperature, which is a rough stand-in for a hot or concentrated bath, and its own entropy is counted in the energy. Bringing molecules together costs a gas's entropy here, so a barrier from the separate reactants probably grows too fast with temperature, by roughly 15 kJ/mol in 100 K, and these rates give no reliable activation energy."}, "known_errors": "These calculations missed their check against measurements, in every method. On 31 measured rates of molecules in water, ωB97M-V's barriers are 13 kJ/mol (17%) off on average, which is over a hundredfold in rate. It orders 49 of 53 clearly different pairs of molecules' rates rightly, but its differences are about as far off as the measured ones are large. Against 19 etch rates of Si, Ge and their compounds, each taken as one site's barrier, it's 27 kJ/mol (30%) off, and orders only 16 of 21 clear pairs rightly, so it doesn't predict selectivities. Its 22 activation energies are 30 kJ/mol (51%) too low on average. No molecule tested an oxidation, fluoride's attack on Si, or any bond of Si or Ge but Si–O, and nothing tested HfO₂, ZrO₂, a low-k film or any III–V compound but AlN. In our own tests, three new searches in place of the one, with an earlier and less thorough way of following them up, moved 102 barriers by 4 kJ/mol (6%) on average, 13 of them by over 10, and by at most 26. Converging and vibrating the structures again in a triple-zeta basis on every atom moved 21 smaller cases' barriers by 1.2 kJ/mol (1.4%) on average, and by at most 4. The forces leave out the grid's response. Adding it, on a finer grid, moved 34 structures' free energies by 0.3 kJ/mol on average (0.4% of a typical barrier), and by at most 3.", "separate_reactants": {"about": "The zero of every level is the cluster alone at 1 mol/L, and the etchant together with its waters at 1 mol/L, each in the continuum.", "cluster": {"centre": "Si3", "centre's_charge": 2.04, "centre's_neighbours": [{"atoms": "Si3–C2", "group": "CH₂(N), which leaves", "length_ang": 1.837, "bond_order": 0.82, "charge": -0.6}, {"atoms": "Si3–F4", "group": "F", "length_ang": 1.597, "bond_order": 0.66, "charge": -0.57, "hydrogen_bonds_accepted": 0, "angle_from_the_leaving_atom": 113}, {"atoms": "Si3–F5", "group": "F", "length_ang": 1.597, "bond_order": 0.66, "charge": -0.57, "hydrogen_bonds_accepted": 0, "angle_from_the_leaving_atom": 113}, {"atoms": "Si3–F6", "group": "F", "length_ang": 1.598, "bond_order": 0.66, "charge": -0.57, "hydrogen_bonds_accepted": 0, "angle_from_the_leaving_atom": 113}], "highest_filled_eV": -9.633, "lowest_empty_eV": 0.89}, "etchant_with_its_waters": {"molecules": "F⁻ + 3 H₂O", "highest_filled_eV": -11.043, "imaginary_modes_counted_as_real_per_cm": ["44i"]}}, "mechanism": "associative: the centre takes a new group, and the bond breaks afterwards", "lowest_path_found": [{"point": "the reactants' complex", "molecules": "SiCH₄NF₃ + F⁻ + 3 H₂O", "free_energy_at_25_C_kJ_per_mol": {"ωB97M-V": 35.8, "PBE0-D3(BJ)": 32.5, "r²SCAN-D4": 30.1, "LC-ωPBE-D3(BJ)": 37.8, "CCSD(T)": 37.9, "ωB97M-V in C-PCM": 42.2}, "energy_without_thermal_terms_by_ωB97M-V_kJ_per_mol": -29.4, "centre": "Si3", "centre's_charge": 2.02, "centre's_neighbours": [{"atoms": "Si3–C2", "group": "CH₂(N), which leaves", "length_ang": 1.838, "bond_order": 0.82, "charge": -0.6}, {"atoms": "Si3–F4", "group": "F", "length_ang": 1.597, "bond_order": 0.66, "charge": -0.56, "hydrogen_bonds_accepted": 0, "angle_from_the_leaving_atom": 114}, {"atoms": "Si3–F5", "group": "F", "length_ang": 1.599, "bond_order": 0.65, "charge": -0.56, "hydrogen_bonds_accepted": 0, "angle_from_the_leaving_atom": 113}, {"atoms": "Si3–F6", "group": "F", "length_ang": 1.594, "bond_order": 0.66, "charge": -0.57, "hydrogen_bonds_accepted": 0, "angle_from_the_leaving_atom": 112}], "imaginary_modes_counted_as_real_per_cm": ["15i"]}, {"point": "held point 1", "what": "No lower saddle was found for this part, in which Si3–O10 forms and H18 moves from O10 to F7. In its place this is the structure relaxed with Si3–O10 held apart, from which DFT falls to the bonded side when it's let go.", "force_left_on_that_bond_eV_per_ang": 0.02, "free_energy_at_25_C_kJ_per_mol": {"ωB97M-V": 44.8, "PBE0-D3(BJ)": 42.5, "r²SCAN-D4": 38.0, "LC-ωPBE-D3(BJ)": 47.8, "CCSD(T)": 48.7, "ωB97M-V in C-PCM": 45.6}, "energy_without_thermal_terms_by_ωB97M-V_kJ_per_mol": -25.4, "centre": "Si3", "centre's_charge": 2.01, "centre's_neighbours": [{"atoms": "Si3–C2", "group": "CH₂(N), which leaves", "length_ang": 1.844, "bond_order": 0.82, "charge": -0.6}, {"atoms": "Si3–F4", "group": "F", "length_ang": 1.597, "bond_order": 0.66, "charge": -0.57, "hydrogen_bonds_accepted": 0, "angle_from_the_leaving_atom": 113}, {"atoms": "Si3–F5", "group": "F", "length_ang": 1.595, "bond_order": 0.66, "charge": -0.57, "hydrogen_bonds_accepted": 0, "angle_from_the_leaving_atom": 116}, {"atoms": "Si3–F6", "group": "F", "length_ang": 1.603, "bond_order": 0.65, "charge": -0.57, "hydrogen_bonds_accepted": 0, "angle_from_the_leaving_atom": 112}, {"atoms": "Si3–O10", "group": "OH₂", "length_ang": 3.369, "bond_order": 0, "charge": -0.86, "hydrogen_bonds_accepted": 0, "angle_from_the_leaving_atom": 75}]}, {"point": "intermediate 1", "what": "an adduct", "molecules": "SiCH₆NOF₃ + F⁻ + 2 H₂O", "free_energy_at_25_C_kJ_per_mol": {"ωB97M-V": -43.3, "PBE0-D3(BJ)": -42.0, "r²SCAN-D4": -50.9, "LC-ωPBE-D3(BJ)": -44.4, "CCSD(T)": -38.5, "ωB97M-V in C-PCM": -40.5}, "energy_without_thermal_terms_by_ωB97M-V_kJ_per_mol": -130.6, "centre": "Si3", "centre's_charge": 1.92, "centre's_neighbours": [{"atoms": "Si3–C2", "group": "CH₂(N), which leaves", "length_ang": 1.895, "bond_order": 0.71, "charge": -0.6}, {"atoms": "Si3–F4", "group": "F", "length_ang": 1.72, "bond_order": 0.49, "charge": -0.66, "hydrogen_bonds_accepted": 0, "angle_from_the_leaving_atom": 89}, {"atoms": "Si3–F5", "group": "F", "length_ang": 1.726, "bond_order": 0.47, "charge": -0.64, "hydrogen_bonds_accepted": 1, "angle_from_the_leaving_atom": 93}, {"atoms": "Si3–F6", "group": "F", "length_ang": 1.647, "bond_order": 0.6, "charge": -0.6, "hydrogen_bonds_accepted": 0, "angle_from_the_leaving_atom": 118}, {"atoms": "Si3–O10", "group": "OH", "length_ang": 1.676, "bond_order": 0.7, "charge": -0.89, "hydrogen_bonds_accepted": 1, "angle_from_the_leaving_atom": 123}]}, {"point": "saddle 1", "what": "Between the two ends of its descents, Si3–F7 forms.", "unstable_mode_per_cm": "128i", "that_mode_mostly_changes": ["Si3–F7"], "free_energy_at_25_C_kJ_per_mol": {"ωB97M-V": -15.9, "PBE0-D3(BJ)": -3.1, "r²SCAN-D4": -19.5, "LC-ωPBE-D3(BJ)": -11.7, "CCSD(T)": -6.3, "ωB97M-V in C-PCM": -9.6}, "energy_without_thermal_terms_by_ωB97M-V_kJ_per_mol": -97.5, "centre": "Si3", "centre's_charge": 1.88, "centre's_neighbours": [{"atoms": "Si3–C2", "group": "CH₂(N), which leaves", "length_ang": 1.928, "bond_order": 0.69, "charge": -0.56}, {"atoms": "Si3–F4", "group": "F", "length_ang": 1.671, "bond_order": 0.54, "charge": -0.64, "hydrogen_bonds_accepted": 0, "angle_from_the_leaving_atom": 99}, {"atoms": "Si3–F5", "group": "F", "length_ang": 1.744, "bond_order": 0.47, "charge": -0.65, "hydrogen_bonds_accepted": 0, "angle_from_the_leaving_atom": 88}, {"atoms": "Si3–F6", "group": "F", "length_ang": 1.702, "bond_order": 0.5, "charge": -0.65, "hydrogen_bonds_accepted": 0, "angle_from_the_leaving_atom": 91}, {"atoms": "Si3–F7", "group": "F", "length_ang": 2.392, "bond_order": 0.15, "charge": -0.67, "hydrogen_bonds_accepted": 3, "angle_from_the_leaving_atom": 77}, {"atoms": "Si3–O10", "group": "OH", "length_ang": 1.701, "bond_order": 0.68, "charge": -0.93, "hydrogen_bonds_accepted": 0, "angle_from_the_leaving_atom": 159}]}, {"point": "intermediate 2", "what": "an adduct", "molecules": "SiCH₆NOF₄⁻ + 2 H₂O", "free_energy_at_25_C_kJ_per_mol": {"ωB97M-V": -41.0, "PBE0-D3(BJ)": -26.9, "r²SCAN-D4": -43.5, "LC-ωPBE-D3(BJ)": -34.6, "CCSD(T)": -32.3, "ωB97M-V in C-PCM": -43.8}, "energy_without_thermal_terms_by_ωB97M-V_kJ_per_mol": -130.8, "centre": "Si3", "centre's_charge": 1.87, "centre's_neighbours": [{"atoms": "Si3–C2", "group": "CH₂(N), which leaves", "length_ang": 1.952, "bond_order": 0.63, "charge": -0.58}, {"atoms": "Si3–F4", "group": "F", "length_ang": 1.741, "bond_order": 0.46, "charge": -0.67, "hydrogen_bonds_accepted": 0, "angle_from_the_leaving_atom": 93}, {"atoms": "Si3–F5", "group": "F", "length_ang": 1.725, "bond_order": 0.5, "charge": -0.66, "hydrogen_bonds_accepted": 0, "angle_from_the_leaving_atom": 178}, {"atoms": "Si3–F6", "group": "F", "length_ang": 1.73, "bond_order": 0.47, "charge": -0.67, "hydrogen_bonds_accepted": 0, "angle_from_the_leaving_atom": 89}, {"atoms": "Si3–F7", "group": "F", "length_ang": 1.778, "bond_order": 0.44, "charge": -0.64, "hydrogen_bonds_accepted": 1, "angle_from_the_leaving_atom": 91}, {"atoms": "Si3–O10", "group": "OH", "length_ang": 1.783, "bond_order": 0.54, "charge": -0.92, "hydrogen_bonds_accepted": 1, "angle_from_the_leaving_atom": 91}]}, {"point": "saddle 2", "what": "Between the two ends of its descents, Si3–C2 breaks, H11 moves from N1 to O9, H15 moves from O8 to C2 and H18 moves from O9 to O8.", "unstable_mode_per_cm": "260i", "that_mode_mostly_changes": ["C2–H15", "C2–Si3", "O8–H15"], "free_energy_at_25_C_kJ_per_mol": {"ωB97M-V": 69.3, "PBE0-D3(BJ)": 77.9, "r²SCAN-D4": 57.1, "LC-ωPBE-D3(BJ)": 83.5, "CCSD(T)": 78.2, "ωB97M-V in C-PCM": 63.6}, "energy_without_thermal_terms_by_ωB97M-V_kJ_per_mol": -10.3, "centre": "Si3", "centre's_charge": 2.0, "centre's_neighbours": [{"atoms": "Si3–C2", "group": "CH₂(N), which leaves", "length_ang": 2.905, "bond_order": 0.12, "charge": -0.66}, {"atoms": "Si3–F4", "group": "F", "length_ang": 1.652, "bond_order": 0.56, "charge": -0.62, "hydrogen_bonds_accepted": 0, "angle_from_the_leaving_atom": 176}, {"atoms": "Si3–F5", "group": "F", "length_ang": 1.673, "bond_order": 0.55, "charge": -0.62, "hydrogen_bonds_accepted": 0, "angle_from_the_leaving_atom": 86}, {"atoms": "Si3–F6", "group": "F", "length_ang": 1.687, "bond_order": 0.53, "charge": -0.64, "hydrogen_bonds_accepted": 0, "angle_from_the_leaving_atom": 82}, {"atoms": "Si3–F7", "group": "F", "length_ang": 1.677, "bond_order": 0.53, "charge": -0.64, "hydrogen_bonds_accepted": 0, "angle_from_the_leaving_atom": 85}, {"atoms": "Si3–O10", "group": "OH", "length_ang": 1.705, "bond_order": 0.65, "charge": -0.92, "hydrogen_bonds_accepted": 1, "angle_from_the_leaving_atom": 75}], "other_changing_bonds": [{"atoms": "C2–H15", "length_ang": 1.654, "bond_order": 0.26}, {"atoms": "O8–H15", "length_ang": 1.074, "bond_order": 0.6}]}, {"point": "the products' complex", "molecules": "SiHOF₄⁻ + CH₅N + 2 H₂O", "free_energy_at_25_C_kJ_per_mol": {"ωB97M-V": -130.2, "PBE0-D3(BJ)": -125.0, "r²SCAN-D4": -139.1, "LC-ωPBE-D3(BJ)": -124.9, "CCSD(T)": -131.3, "ωB97M-V in C-PCM": -137.9}, "energy_without_thermal_terms_by_ωB97M-V_kJ_per_mol": -200.3, "centre": "Si3", "centre's_charge": 2.04, "centre's_neighbours": [{"atoms": "Si3–C2", "group": "CH₃(N), which leaves", "length_ang": 4.358, "bond_order": 0, "charge": -0.32}, {"atoms": "Si3–F4", "group": "F", "length_ang": 1.646, "bond_order": 0.58, "charge": -0.61, "hydrogen_bonds_accepted": 0}, {"atoms": "Si3–F5", "group": "F", "length_ang": 1.646, "bond_order": 0.58, "charge": -0.61, "hydrogen_bonds_accepted": 0}, {"atoms": "Si3–F6", "group": "F", "length_ang": 1.704, "bond_order": 0.51, "charge": -0.66, "hydrogen_bonds_accepted": 0}, {"atoms": "Si3–F7", "group": "F", "length_ang": 1.699, "bond_order": 0.51, "charge": -0.66, "hydrogen_bonds_accepted": 0}, {"atoms": "Si3–O9", "group": "OH", "length_ang": 1.644, "bond_order": 0.74, "charge": -0.92, "hydrogen_bonds_accepted": 1}], "imaginary_modes_counted_as_real_per_cm": ["9i"]}], "barrier": {"at_25_C_kJ_per_mol": {"ωB97M-V": 112.6, "PBE0-D3(BJ)": 120.0, "r²SCAN-D4": 108.1, "LC-ωPBE-D3(BJ)": 127.9, "CCSD(T)": 116.7, "ωB97M-V in C-PCM": 107.4}, "range_over_the_methods_kJ_per_mol": 20.5, "that_range_as_percent_of_ωB97M-V's_barrier": 18, "by_ωB97M-V_it_runs": "from intermediate 1 to saddle 2", "its_parts_by_ωB97M-V_kJ_per_mol": {"energy_in_a_vacuum": 87.9, "the_continuum": 32.5, "zero_point_energy": -9.7, "thermal_enthalpy": -1.1, "minus_T_times_entropy": 2.9}, "the_same_rise_by_the_structures'_B3LYP-D4_kJ_per_mol": 137.4}, "rates": [{"celsius": 25, "barrier_by_ωB97M-V_kJ_per_mol": 112.6, "log10_of_the_rate_per_second_with_1_mol_per_L_of_etchant": {"ωB97M-V": -6.9, "PBE0-D3(BJ)": -8.2, "r²SCAN-D4": -6.1, "LC-ωPBE-D3(BJ)": -9.6, "CCSD(T)": -7.7, "ωB97M-V in C-PCM": -6.0}, "log10_of_the_dilute_rate_constant_from_the_separate_reactants_by_ωB97M-V_L_per_mol_s": 0.6}, {"celsius": 80, "barrier_by_ωB97M-V_kJ_per_mol": 112.9, "log10_of_the_rate_per_second_with_1_mol_per_L_of_etchant": {"ωB97M-V": -3.8, "PBE0-D3(BJ)": -4.9, "r²SCAN-D4": -3.2, "LC-ωPBE-D3(BJ)": -6.1, "CCSD(T)": -4.4, "ωB97M-V in C-PCM": -3.1}}], "net_reaction": {"about": "That bond's reaction with the neutral reagent, between separate molecules in the continuum with no explicit water, each at 1 mol/L but for water, which is pure. Against eight measured equilibria, ωB97M-V's net reactions are 28 kJ/mol (109%) too favourable for the four in which HF replaces a borate's OH, and 6 (47%) off on average for the rest. Against the NBS tables (Wagman et al., J. Phys. Chem. Ref. Data 11, Suppl. 2, 1982), ωB97M-V in SMD hydrates a lone HF 14 kJ/mol (43%) too weakly, and a water 4 kJ/mol (16%) too strongly, which by itself makes the side with HF too high.", "smiles": "F + NC[Si](F)(F)F >> CN + F[Si](F)(F)F", "free_energy_at_25_C_kJ_per_mol": {"ωB97M-V": -116.0, "PBE0-D3(BJ)": -110.4, "r²SCAN-D4": -124.6, "LC-ωPBE-D3(BJ)": -108.9, "CCSD(T)": -122.9, "ωB97M-V in C-PCM": -115.6}, "energy_without_thermal_terms_by_ωB97M-V_kJ_per_mol": -115.4}, "starts_in_the_search": 8327, "series": ["SiF₃ bound to an organic group, in which what changes is the group that leaves", "SiF₃–CH₂NH₂ with each etchant"], "structures_ang": {"the separate cluster": ["N 1.135 0.124 1.022", "C -0.263 0.275 0.592", "Si -0.442 -0.166 -1.182", "F 0.353 0.814 -2.162", "F -1.962 -0.135 -1.673", "F 0.101 -1.630 -1.522", "H 1.262 0.545 1.944", "H 1.379 -0.863 1.120", "H -0.560 1.335 0.673", "H -1.003 -0.297 1.188"], "the reactants' complex": ["N 0.994 -1.406 -0.850", "C 2.051 -0.941 0.061", "Si 1.546 0.518 1.057", "F 0.363 0.232 2.091", "F 1.035 1.742 0.165", "F 2.758 1.079 1.928", "F -2.748 0.428 -0.575", "O -1.605 -1.825 0.200", "O -0.932 1.235 -2.241", "O -2.282 1.866 1.528", "H 1.294 -2.269 -1.307", "H 0.834 -0.728 -1.598", "H 3.006 -0.690 -0.441", "H 2.288 -1.738 0.787", "H -2.066 -0.994 -0.084", "H -0.680 -1.711 -0.141", "H -1.631 0.924 -1.598", "H -0.213 1.557 -1.678", "H -2.461 1.306 0.719", "H -1.552 1.415 1.977"], "held point 1": ["N 0.195 0.845 -1.132", "C -0.559 -0.336 -1.583", "Si -1.528 -1.118 -0.223", "F -1.815 -2.667 -0.483", "F -0.901 -0.999 1.238", "F -2.977 -0.450 -0.075", "F 2.311 -0.105 0.545", "O 1.228 1.435 2.355", "O -0.825 2.595 0.709", "O 1.537 -2.496 0.020", "H 0.546 1.350 -1.948", "H 1.020 0.547 -0.587", "H 0.070 -1.110 -2.060", "H -1.306 -0.035 -2.337", "H 1.648 0.837 1.677", "H -1.741 2.354 0.911", "H 1.306 -2.902 0.867", "H 1.843 -1.569 0.255", "H -0.536 1.967 -0.025", "H 0.484 1.856 1.877"], "intermediate 1": ["N 0.346 -1.248 1.224", "C 1.103 0.036 1.198", "Si 1.447 0.812 -0.497", "F 2.122 2.176 0.304", "F 0.824 -0.556 -1.344", "F 2.908 0.528 -1.200", "F -2.186 -0.977 0.684", "O -1.645 -1.831 -1.758", "O -2.321 1.490 -0.224", "O 0.343 1.777 -1.308", "H -0.693 -1.121 0.990", "H 0.729 -1.923 0.554", "H 0.553 0.754 1.822", "H 2.073 -0.131 1.691", "H -1.948 -1.561 -0.854", "H -0.760 -1.426 -1.806", "H -2.297 0.566 0.138", "H -1.446 1.602 -0.644", "H 0.391 -1.684 2.152", "H 0.454 2.721 -1.121"], "saddle 1": ["N 0.424 1.587 -1.365", "C 0.147 1.885 0.073", "Si -0.753 0.439 0.976", "F -1.949 1.305 1.759", "F -1.722 0.209 -0.456", "F 0.338 0.540 2.279", "F 0.963 -0.696 -0.246", "O 2.067 -2.394 1.389", "O -0.549 -2.024 -1.933", "O -1.119 -1.149 1.464", "H 0.920 0.675 -1.382", "H -0.447 1.467 -1.894", "H 1.114 2.115 0.537", "H -0.473 2.793 0.109", "H 1.628 -1.740 0.779", "H 0.081 -1.588 -1.304", "H -1.680 -1.606 0.823", "H -1.354 -1.498 -1.802", "H 0.988 2.307 -1.829", "H 1.375 -2.630 2.023"], "intermediate 2": ["N 1.522 -0.081 -0.292", "C 0.324 0.377 -1.072", "Si -1.349 0.390 -0.065", "F -0.576 -0.131 1.405", "F -2.849 0.456 0.784", "F -2.143 1.031 -1.462", "F -1.046 2.055 0.477", "O 1.440 2.281 1.479", "O 0.447 -2.755 0.140", "O -1.691 -1.298 -0.528", "H 1.677 0.543 0.518", "H 2.381 -0.078 -0.854", "H 0.563 1.381 -1.448", "H 0.248 -0.289 -1.943", "H 0.494 2.263 1.202", "H 1.421 2.137 2.436", "H -0.399 -2.284 -0.118", "H 0.658 -3.327 -0.612", "H 1.371 -1.049 0.047", "H -2.494 -1.622 -0.095"], "saddle 2": ["N -0.096 0.467 -1.618", "C 0.496 -0.784 -1.015", "Si -1.321 -0.883 1.249", "F -2.432 -0.951 2.470", "F 0.008 -1.370 2.141", "F -1.497 -2.482 0.743", "F -0.854 0.708 1.494", "O 2.142 0.092 0.940", "O 1.711 2.445 -0.328", "O -2.274 -0.341 -0.056", "H 0.442 1.300 -1.322", "H -0.162 0.484 -2.644", "H 1.454 -0.946 -1.543", "H -0.161 -1.612 -1.320", "H 1.394 -0.336 0.300", "H 1.739 0.010 1.817", "H 1.215 3.050 0.244", "H 1.914 1.656 0.244", "H -1.053 0.562 -1.239", "H -2.666 -1.070 -0.557"], "the products' complex": ["N 0.250 1.325 -1.118", "C -0.886 2.009 -0.487", "Si 1.828 -0.485 1.838", "F 3.460 -0.699 1.886", "F 1.093 -0.092 3.258", "F 2.091 1.175 1.555", "F 1.635 -2.127 2.229", "O -2.119 -1.127 -2.252", "O 0.972 -0.682 0.449", "O -0.855 -2.512 -0.219", "H -2.354 -0.264 -1.881", "H -0.029 0.932 -2.020", "H -0.567 2.438 0.475", "H -1.311 2.819 -1.105", "H -1.687 -1.608 -1.505", "H -0.159 -1.871 0.093", "H -1.684 1.279 -0.279", "H 0.764 0.136 -0.144", "H 1.001 1.989 -1.315", "H -1.442 -2.635 0.541"]}, "run_times": ["search by a learned potential (OrbMol-v2) plus a model of solvation, 2 runs (10 to 20 atoms): 170 to 1,087 s each on 16 vCPUs (Intel Xeon).", "convergence of saddles, with the descents to their ends, by B3LYP-D4 in C-PCM water, in PySCF, 3 runs (20 atoms): 334 to 389 s each on 8 vCPUs (AMD EPYC).", "relaxation of the lowest candidates by B3LYP-D4 in C-PCM water, in PySCF, 5 runs (20 atoms): 39 to 358 s each on 8 vCPUs (AMD EPYC).", "vibrations by B3LYP-D4 in C-PCM water, in PySCF, 7 runs (20 atoms): 242 to 506 s each on 16 vCPUs (AMD EPYC, Intel Xeon).", "search by a learned potential (OrbMol-v2) plus a model of solvation, 4 runs (2 to 10 atoms): 11 to 43 s each on 4 vCPUs (AMD EPYC, Intel Xeon).", "relaxation of the lowest candidates by B3LYP-D4 in C-PCM water, in PySCF, 5 runs (2 to 10 atoms): 12 to 149 s each on 4 vCPUs (AMD EPYC, Intel Xeon).", "vibrations by B3LYP-D4 in C-PCM water, in PySCF, 5 runs (2 to 10 atoms): 7 to 122 s each on 4 vCPUs (AMD EPYC, Intel Xeon).", "def2-TZVPD single points in PySCF, in four functionals in SMD water, and in ωB97M-V also in C-PCM and a vacuum, 12 runs (2 to 20 atoms): 11 to 460 s each on 4 vCPUs (AMD EPYC, Intel Xeon)."]}